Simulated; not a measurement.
{"formula": "C6H8Cl2N4S2", "space_group": "P2_1/c", "property": "effective masses", "method": {"name": "r²SCAN+rVV10 without spin–orbit coupling or phonons, as the bare bands' conductivity masses, averaged over each edge's carriers at 300 K", "program": "The DFT code and BoltzTraP2 26.3.1", "known_error": "We have no test on crystals of molecules or on bands as narrow as its electrons', whose masses depend strongly on the functional, and whose real carriers often hop as small polarons."}, "notes": ["A carrier's mass is the harmonic mean over directions.", "The distance to the next band is the least at one k-point, among the states within 0.1 eV of the edge.", "Values are capped at 50 mₑ. A heavier mass is only rough, and the interpolation's noise can make it far too light.", "Coordinates of k are in the reciprocal axes of the conventional cell.", "The remaining notes are on the crystal's structure and ground state.", "In a crystal of molecules, the gap in r²SCAN+rVV10 was typically 35 to 45% narrower than by G₀W₀ in our tests."], "structure": {"cell": {"a": 4.739, "b": 9.107, "c": 11.778, "beta": 99.59}, "sites": [["C", "4e", 0.0285, 0.2062, 0.1048], ["C", "4e", 0.0424, 0.0753, 0.51], ["C", "4e", 0.2296, 0.1544, 0.4591], ["H", "4e", 0.0446, 0.0125, 0.1882], ["H", "4e", 0.1997, 0.6447, 0.2734], ["H", "4e", 0.2137, 0.6204, 0.8573], ["H", "4e", 0.3476, 0.1216, 0.3924], ["N", "4e", 0.0526, 0.6127, 0.3221], ["N", "4e", 0.0729, 0.6568, 0.9097], ["S", "4e", 0.2665, 0.1682, 0.0122], ["Cl", "4e", 0.4245, 0.6325, 0.7148]], "relaxed_in": "r²SCAN+rVV10", "starting_structure": "a measured one from the Crystallography Open Database"}, "values": {"electron_mass_mₑ": 3.9, "electron_masses_by_direction_mₑ": {"along b": 1.4, "at 22° from a": "over 50", "at 9° from [101]": "over 50"}, "electron_density_of_states_mass_mₑ": 12, "effective_density_of_conduction_states_at_300_K_per_cm3": 1e+21, "conduction_bottom_at": "zone-boundary point k = (0, 0.5, 0)", "distance_to_the_next_conduction_band_eV": 0.0, "hole_mass_mₑ": 1.7, "hole_masses_by_direction_mₑ": {"along b": 1.4, "at 16° from c": 1.5, "at 16° from the normal to the bc plane": 2.6}, "hole_density_of_states_mass_mₑ": 1.7, "effective_density_of_valence_states_at_300_K_per_cm3": 5.5e+19, "valence_top_at": "zone-boundary point k = (0.5, 0, 0)", "distance_to_the_next_valence_band_eV": 0.12}, "ground_state": {"method": "r²SCAN+rVV10", "program": "dft", "energy_above_hull_meV_per_atom": 169, "magnetic_order": "none"}, "notes_on_the_results": {"notes": ["Electrons, whose edge lies at the zone-boundary point k = (0, 0.5, 0): 1.35 mₑ along b, 51 at 22° from a and 73 at 9° from [101], with a harmonic mean of 3.87. Their density-of-states mass, with all bands and valleys, is 11.8 mₑ. Two bands meet at the edge, to within 5 meV.", "The remaining notes are on the crystal's structure and ground state.", "Its volume ends 5% smaller than in the measured structure from which it began. The calculation leaves out thermal and zero-point expansion."]}, "run_times": {"this_property": ["r²SCAN+rVV10 single point with band energies, 7 runs (44 atoms, 20 k-points): from 4 s (bands at 1 k-point) to 44 s (bands at 320 k-points) on 16 vCPUs, summing to 2.3 min.", "BoltzTraP2, band interpolation and Boltzmann transport (44 atoms, 4 bands, 545 irreducible k-points): 14 s on 4 vCPUs (AMD EPYC).", "Together these used 37 vCPU-minutes."]}}